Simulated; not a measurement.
{"formula": "Ba5Au2", "space_group": "C2/c", "property": "Mössbauer parameters", "of": {"nucleus": "197Au"}, "method": {"name": "r²SCAN", "program": "dft", "known_error": "Those of linear gold(I) were 11 to 38% too small, and those of square-planar gold(III) up to 1.9 mm/s off, most of all where the measured one is near zero. These runs use the DFT code's usual PAW data, as the ground state did."}, "notes": ["The hyperfine field rests on the calculated magnetic order, leaves out its orbital and dipolar parts, which can be as large, and isn't given as a value. It has hardly been tested at this nucleus, and may be several times off.", "Spin–orbit coupling is left out, which can move the gradients at and beside Au. In our tests it moved some heavy elements' by next to nothing, and Bi's in Bi₂Se₃ by over half.", "The gradients are those of the magnetic state, whose order, uneven filling of the orbitals or slight distortion can give a site a gradient or an asymmetry that the structure's symmetry forbids.", "The line was fitted to shifts from −1.47 to +2.45 mm/s, so one outside that range may be further off.", "The remaining notes are on the crystal's structure and ground state.", "r²SCAN can give a metal moments that are too large, or that the real one lacks, and can choose the wrong order."], "values": {"sites": {"Au": {"isomer_shift_mm_per_s": null, "quadrupole_splitting_mm_per_s": 1.92, "Vzz_1e21_V_per_m2": 16.8, "asymmetry": 0.68, "Vzz_axis": "along c", "contact_hyperfine_field_T": null}}}, "structure": {"cell": {"a": 19.71, "b": 7.737, "c": 8.436, "beta": 98}, "sites": [["Ba", "4e", 0, 0.0687, 0.25], ["Ba", "8f", 0.0949, 0.4065, 0.9182], ["Ba", "8f", 0.2124, 0.0623, 0.3282], ["Au", "8f", 0.1085, 0.1983, 0.5828]], "relaxed_in": "r²SCAN", "starting_structure": "a calculated one from the Open Quantum Materials Database"}, "ground_state": {"method": "r²SCAN", "program": "dft", "energy_above_hull_meV_per_atom": 9, "magnetic_order": "ferromagnetic", "kind_of_order_is_decided_in_this_method": false}, "notes_on_the_results": {"notes": ["The parameters are for atoms at rest. Velocities are for the γ ray of 77.3 keV. The splitting has the sign of eQVzz, for the ground level's tabulated quadrupole moment Q of +547 mb (Stone, IAEA, INDC(NDS)-0833, 2021).", "At Au the isomer shift comes out as +7.27 mm/s.", "At Au the calculation gives a contact hyperfine field of −46.0 T, counted as positive along the crystal's net spin moment.", "The isomer shift is against a source in Pt, from the density at the nucleus by a straight line that is fitted to the measured shifts of 12 sites. It misses those by nearly a fifth of their range, so the shift isn't given as a value."]}, "run_times": {"this_property": ["r²SCAN single point with electric field gradients (14 atoms, 360 k-points, spin-polarised): 12 min on 16 vCPUs (Intel Xeon).", "r²SCAN single point with electric field gradients on a coarser k-mesh as a check (14 atoms, 162 k-points, spin-polarised): 4.8 min on 16 vCPUs (Intel Xeon).", "Together these used 4.4 vCPU-hours."]}}